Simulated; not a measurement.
{"property": "segregation of a dopant, solute or vacancy to a planar fault", "host": "Ru", "host_structure": "fcc", "fault": "coherent twin boundary on (1 1 1)", "guest": "Zn on a site of Ru", "series": ["Guests on sites of Ru at the coherent twin boundary on (1 1 1) in fcc Ru"], "definition": "A segregation energy is that of the cell with the guest at a site, less that with it at the reference, 8.7 Å from the fault's middle. A negative one means that the fault binds the guest.", "method": "r²SCAN, with plane waves and PAW, in a fixed periodic cell of 192 sites, in which the faults lie 17 Å apart and the guest 9.3 Å from its images. The learned potential PET-MAD, which knows no charge, relaxed 15 starts, with the guest or its neighbours pushed off each site. r²SCAN relaxed every atom, from each ideal site, keeping each start's symmetry. The plane waves faded out smoothly about a cutoff of 450 eV, with Gaussian smearing of 0.2 eV, and energies are taken to zero width. It was relaxed on 4×4×1 k-points, and its energy is on 7×7×2. The DFT code's search for lower electronic states ran on each final structure, on the coarser mesh, and included magnetic ones. PBEsol and RPBE repeated the main sites as single points on r²SCAN's structures, at 360 and 360 eV. The structures were scaled by 0.996 for PBEsol and 1.012 for RPBE, which brings the pure host to that functional's own volume. There is no spin–orbit coupling, and no vibration or temperature. Neighbours are listed out to 3.27 Å, or to 1.22 times the nearest one's distance if that is more.", "known_errors": "No segregation energy has been checked directly. The changes that they imply in an intrinsic fault's energy missed their check against four measured alloys of Cu and Ag, with 5 to 10% of solute: all fell, as measured, but the median error was 75% (8 mJ/m²), and the three of Cu fell too far. Wider or longer cells, or denser k-meshes, moved the energies of ten substitutional solutes in nonmagnetic elemental metals by 0.005 eV (5%) on average, and at most by 0.02. Larger cells weren't tried in compounds. A search with three times the starts and no symmetry changed one of 13 cases drawn at random, none of them an interstitial, by over 0.01 eV. That was Ni in TiN, by 0.06, which can leave its site in several directions. A metal's expansion is an estimate, corrected by the finer mesh's stress and a guessed stiffness, and can differ by 0.05 Å from its relaxed structure's.", "doubts": ["Some of these results are doubtful; see the notes after them."], "segregation_energy_on_the_site_nearest_the_fault's_middle_eV": {"r2SCAN": 0.129, "PBEsol": 0.122, "RPBE": 0.14}, "agreement": "The methods agree on the sign. They span 0.018, or 14% of their mean size.", "lowest_site_near_the_fault": {"height_ang": -4.36, "segregation_energy_eV": {"r2SCAN": -0.085, "PBEsol": -0.086, "RPBE": -0.079}}, "sites": [{"height_ang": 0.0, "segregation_energy_eV": {"r2SCAN": 0.129, "PBEsol": 0.122, "RPBE": 0.14}, "r2SCAN": {"without_the_guest": {"stacking": "hexagonal", "neighbours_ang": "6 Ru at 2.638, 6 Ru at 2.677", "bader_charge_e": 0.01}, "neighbours_ang": "6 Ru at 2.677, 6 Ru at 2.711", "move_off_the_site_ang": 0.0, "bader_charge_e": 0.31, "segregation_on_the_coarser_mesh_eV": 0.169}}, {"height_ang": -2.14, "segregation_energy_eV": {"r2SCAN": 0.155, "PBEsol": 0.147, "RPBE": 0.15}, "r2SCAN": {"without_the_guest": {"stacking": "cubic", "neighbours_ang": "3 Ru at 2.638, 6 Ru at 2.677, 3 Ru at 2.709", "bader_charge_e": 0.0}, "neighbours_ang": "3 Ru at 2.692, 3 Ru at 2.699, 6 Ru at 2.721", "move_off_the_site_ang": 0.07, "bader_charge_e": 0.31, "segregation_on_the_coarser_mesh_eV": 0.172}}, {"height_ang": -4.36, "segregation_energy_eV": {"r2SCAN": -0.085, "PBEsol": -0.086, "RPBE": -0.079}, "r2SCAN": {"without_the_guest": {"stacking": "cubic", "neighbours_ang": "3 Ru at 2.661, 6 Ru at 2.677, 3 Ru at 2.709", "bader_charge_e": -0.01}, "neighbours_ang": "6 Ru at 2.717, 3 Ru at 2.722, 3 Ru at 2.733", "move_off_the_site_ang": 0.02, "bader_charge_e": 0.3, "segregation_on_the_coarser_mesh_eV": -0.067}}, {"height_ang": -6.53, "segregation_energy_eV": {"r2SCAN": 0.094}, "r2SCAN": {"without_the_guest": {"stacking": "cubic", "neighbours_ang": "3 Ru at 2.661, 6 Ru at 2.677, 3 Ru at 2.682", "bader_charge_e": 0.01}, "neighbours_ang": "6 Ru at 2.712, 6 Ru at 2.715", "move_off_the_site_ang": 0.01, "bader_charge_e": 0.31, "segregation_on_the_coarser_mesh_eV": 0.087}}, {"height_ang": -8.72, "role": "the reference", "stands_at_eV": 0.0, "r2SCAN": {"without_the_guest": {"stacking": "cubic", "neighbours_ang": "6 Ru at 2.677, 6 Ru at 2.682", "bader_charge_e": 0.0}, "neighbours_ang": "12 Ru at 2.719", "move_off_the_site_ang": 0.0, "bader_charge_e": 0.3}}], "change_in_the_fault's_energy_for_each_percent_of_those_sites_mJ_per_m2": {"about": "It's an estimate for dilute guests spread at random, with no segregation. One part sums the energies on the 5 atomic planes of Ru nearest the fault, and is uncertain by about 12.1, from the reference alone. The other is from the fault's own stress, as each per cent changes the lattice by +0.017%, taken as alike along all axes.", "r2SCAN": 6.3, "its_parts": {"from_the_sites": 6.9, "from_the_lattice": -0.6}}, "relaxation_volume_at_the_reference_from_the_cell's_pressure_r2SCAN_ang3": 0.7, "clean_fault_r2SCAN": {"energy_mJ_per_m2": -252, "expansion_along_the_normal_ang": -0.04, "volume_for_each_site_ang3": 13.53}, "perfect_crystal_r2SCAN": {"space_group": "Fm-3m (225)", "unstrained_cell_to_which_the_indices_refer": {"a_ang": 3.786, "b_ang": 3.786, "c_ang": 3.786, "alpha": 90.0, "beta": 90.0, "gamma": 90.0}, "bulk_modulus_at_fixed_shape_and_sites_GPa": 332}, "structures_r2SCAN": {"about": "The atoms are those nearest the guest, in Å from it, with z along the fault's normal.", "cell_ang": [[8.031, -4.636, 0.0], [0.0, 9.273, 0.0], [0.0, 0.0, 34.883]], "at_a_height_of_0.0_ang": ["Zn 0.000 0.000 0.000", "Ru 1.334 2.322 0.000", "Ru 2.677 -0.006 0.000", "Ru -1.344 -2.316 0.000", "Ru 1.344 -2.316 0.000", "Ru -2.677 -0.006 0.000", "Ru -1.334 2.322 0.000", "Ru -1.372 0.792 -2.200", "Ru -1.372 0.792 2.200", "Ru 0.000 -1.585 -2.200", "Ru 0.000 -1.585 2.200", "Ru 1.372 0.792 -2.200", "Ru 1.372 0.792 2.200", "Ru -2.671 -1.542 -2.131", "Ru -2.671 -1.542 2.131", "Ru 2.671 -1.542 -2.131", "Ru 2.671 -1.542 2.131", "Ru 0.000 3.084 -2.131", "Ru 0.000 3.084 2.131", "Ru 4.009 0.777 -2.136", "Ru 4.009 0.777 2.136", "Ru -2.678 3.083 -2.136", "Ru -2.678 3.083 2.136", "Ru -1.331 -3.861 -2.136", "Ru -1.331 -3.861 2.136", "Ru 1.331 -3.861 -2.136", "Ru 1.331 -3.861 2.136", "Ru 2.678 3.083 -2.136", "Ru 2.678 3.083 2.136", "Ru -4.009 0.777 -2.136"], "at_the_reference": ["Zn 0.000 0.000 0.000", "Ru 1.359 2.353 0.000", "Ru 2.717 0.000 0.000", "Ru -1.359 -2.353 0.000", "Ru 1.359 -2.353 0.000", "Ru -2.717 0.000 0.000", "Ru -1.359 2.353 0.000", "Ru 1.360 0.785 -2.222", "Ru -1.360 -0.785 2.222", "Ru 1.360 -0.785 2.222", "Ru 0.000 -1.571 -2.222", "Ru 0.000 1.571 2.222", "Ru -1.360 0.785 -2.222", "Ru 2.664 1.538 2.180", "Ru -2.664 -1.538 -2.180", "Ru 0.000 -3.076 2.180", "Ru 2.664 -1.538 -2.180", "Ru -2.664 1.538 2.180", "Ru 0.000 3.076 -2.180", "Ru 1.334 0.770 4.360", "Ru -1.334 -0.770 -4.360", "Ru 0.000 -1.540 4.360", "Ru 1.334 -0.770 -4.360", "Ru -1.334 0.770 4.360", "Ru 0.000 1.540 -4.360", "Ru -4.009 -0.775 2.196", "Ru 2.676 3.084 -2.196", "Ru -2.676 -3.084 2.196", "Ru 4.009 0.775 -2.196", "Ru 4.015 2.318 0.000"]}, "notes_on_the_results": {"doubts": ["The two farthest sites differ by 0.094 eV, or 61% of the largest energy near the fault, so the reference is that uncertain."]}, "run_times": ["r²SCAN relaxation of the perfect crystal, in the DFT code (1 atoms): 14 s on 8 vCPUs (AMD EPYC).", "r²SCAN relaxation of a fault, with single points of it and of the perfect crystal, in the DFT code (16 atoms): 452 s on 16 vCPUs (AMD EPYC).", "a search of a guest's sites and forms on the learned potential PET-MAD (192 atoms): 73 s on 16 vCPUs (AMD EPYC).", "r²SCAN runs of the wide cell without a guest, in the DFT code, 2 runs (192 atoms): 168 to 582 s each on 16 vCPUs (AMD EPYC, Intel Xeon).", "r²SCAN relaxation and single point of a guest at one site, in the DFT code, 5 runs (192 atoms): 1,970 to 5,084 s each on 32 vCPUs (AMD EPYC 9755, Intel Xeon).", "PBEsol search for the perfect crystal's volume, in the DFT code (1 atoms): 8 s on 8 vCPUs (AMD EPYC).", "PBEsol single points on r²SCAN's structures, in the DFT code, 4 runs (192 atoms): 1,169 to 6,040 s each on 16 vCPUs (AMD EPYC 9755, Intel Xeon, Intel Xeon 6975P-C).", "RPBE search for the perfect crystal's volume, in the DFT code (1 atoms): 7 s on 8 vCPUs (AMD EPYC).", "RPBE single points on r²SCAN's structures, in the DFT code, 4 runs (192 atoms): 1,176 to 2,192 s each on 16 vCPUs (AMD EPYC 9755, Intel Xeon, Intel Xeon 6975P-C)."]}